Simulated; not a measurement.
{"formula": "MgPd2Zn", "space_group": "P4/mmm", "property": "optical response and colour of a metal", "method": {"name": "r²SCAN", "program": "dft", "known_error": "In our tests on 21 metals, its reflectance near 633 nm missed the measured one by 4 percentage points in the median, but by 19 to 28 in copper, TiN and AuAl₂, and in an earlier test by 38 in VN."}, "notes": ["The spectrum is that of independent particles, without local fields or spin–orbit coupling. The free electrons' damping isn't calculated, but taken as 0.1 eV. The transitions between bands are smeared by 0.1 eV, and their lifetimes, which would smooth peaks and dips, are left out.", "A reflectance is a flat surface's at normal incidence, and the colour is that of its mirror reflection in daylight. They and ε are means over polarisations. The film is free-standing and has that mean ε, and the sunlight is AM1.5G. The sphere is far smaller than the wavelength, and a value for a range is a mean over photon energy.", "The lowest plasmon is taken as the first energy at which ε₁ rises through zero with an ε₂ under 2, or under 5 if that zero is sharp."], "values": {"unscreened_plasma_energy_of_free_electrons_eV": 6.98, "least_unscreened_plasma_energy_over_polarisations_eV": 6.19, "polarisation_of_plasmon_and_onset": "along c", "lowest_plasmon_eV": null, "interband_onset_eV": null, "reflectance_percent": {"450 nm": 50, "550 nm": 58, "633 nm": 65, "650 nm": 66}, "permittivity_at_633_nm": {"ε1": -8.0, "ε2": 11}, "interband_ε2": {"0.5 eV": 24, "0.75 eV": 21, "1 eV": 19, "1.25 eV": 14, "1.5 eV": 12, "2 eV": 10, "3 eV": 7.7, "5 eV": 5.7}, "plasmonic_quality_−ε1/ε2_at_633_nm": 0.75, "colour_CIELAB": {"L*": 81, "a*": 2, "b*": 8, "C*": 9}, "sunlight_absorbed_by_an_opaque_piece_percent": 31, "daylight_through_a_10_nm_film_percent": 38, "width_of_hyperbolic_range_eV": 0.0, "absorption_of_a_small_sphere_in_water_um2_per_um3": {"400 to 700 nm": 27, "700 to 1350 nm": 4.6}, "mean_interband_ε2_from_800_to_2500_nm": 18}, "structure": {"cell": {"a": 2.965, "c": 6.726}, "sites": [["Mg", "1a", 0, 0, 0], ["Pd", "2h", 0.5, 0.5, 0.2645], ["Zn", "1b", 0, 0, 0.5]], "relaxed_in": "r²SCAN", "starting_structure": "a calculated one from the Open Quantum Materials Database"}, "ground_state": {"method": "r²SCAN", "program": "dft", "energy_above_hull_meV_per_atom": 14, "magnetic_order": "none"}, "notes_on_the_results": {"notes": ["The free electrons' plasma energy is 6.98 eV (6.2 across c and 8.3 along c). The plasmon is given for light polarised along c, where the crystal conducts best. That polarisation's ε₁ first rises through zero at 7.10 eV, but with an ε₂ of 2.5 that is too damped to count as a plasmon. With such a loss a zero counts only if its width is under a fifth of its energy, and this one's width is 3.49 eV. That polarisation has no plasmon up to 24 eV.", "For light polarised along c, the ε₂ of the transitions between bands is already over 1 at 0.3 eV, the lowest energy that is looked at, so no onset is given.", "At 633 nm, by axis, ε is −6.6 + 13i across c and −11 + 6.1i along c. Depending on the polarisation, it reflects 59% across c and 77% along c, a contrast of 18 points.", "The absorption of a small sphere of it in water has no strong, clear peak between 0.5 and 5 eV, but rises to 79 μm² per μm³ by 5 eV. The sphere's plasmon needs ε₁ near −3.5 and a small ε₂.", "From 7.10 eV to 7.28 eV, ε₁ is negative for one polarisation and positive for another. But to count as hyperbolic it has to be larger in size than ε₂ in both, and no such range is 0.05 eV wide. Within that stretch it comes nearest at 7.13 eV, where ε is −0.05 + 3.2i across c and 0.04 + 2.5i along c.", "The remaining notes are on the crystal's structure and ground state.", "The crystal lies 14 meV per atom above another structure of this formula, one from OQMD in space group P4/mmm too but with its atoms arranged differently."]}, "run_times": {"this_property": ["r²SCAN single point with independent-particle optics (4 atoms, 968 k-points, 29 empty bands, k·p interpolation between the k-points): 4.0 min on 4 vCPUs (AMD EPYC)."]}}